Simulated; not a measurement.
{"formula": "GdFe3(BO3)4", "space_group": "R32", "property": "altermagnetism and spin splitting", "method": {"name": "r²SCAN+U (U = 2.5 eV on Fe)", "program": "dft", "known_error": "Its classing of a given order agreed with a second analysis for all 137 antiferromagnets in our tests, so it is as sure as the calculated order and structure."}, "notes": ["The remaining notes are on the crystal's structure and ground state.", "In our tests on oxides, the gap in r²SCAN with a U missed measured ones by 0.5 eV on average, and was about as often too wide as too narrow.", "r²SCAN+U can choose the wrong magnetic order, or give one to a crystal that really has none."], "values": {"is_altermagnet": false, "largest_spin_moment_within_a_sphere_μB": 6.9}, "structure": {"cell": {"a": 9.578, "c": 7.6}, "sites": [["Gd", "3a", 0, 0, 0], ["Fe", "9d", 0.5488, 0, 0], ["B", "3b", 0, 0, 0.5], ["B", "9e", 0.4489, 0, 0.5], ["O", "9e", 0.5923, 0, 0.5], ["O", "9e", 0.8562, 0, 0.5], ["O", "18f", 0.0237, 0.2112, 0.1826]], "relaxed_in": "r²SCAN+U (U = 2.5 eV on Fe)", "starting_structure": "a measured one from the Crystallography Open Database"}, "ground_state": {"method": "r²SCAN+U", "program": "dft", "energy_above_hull_meV_per_atom": 10, "magnetic_order": "antiferromagnetic"}, "notes_on_the_results": {"notes": ["In the calculated order, Fe spins are opposed in all of the Fe–Fe pairs at 3.20 Å and in all at 4.38 Å. In the calculated order, Gd spins are opposed in all of the Gd–Gd pairs at 6.08 Å and in none at 7.50 Å. The real crystal's pattern can be another.", "It isn't an altermagnet, since a translation takes one spin's atoms to the other's, which makes the two spins' bands the same at every k-point. None of the orders that were searched is one."]}}